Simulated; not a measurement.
{"formula": "La3Pd2Si2N3", "space_group": "I4/mmm", "property": "optical response and colour of a metal", "method": {"name": "r²SCAN", "program": "dft", "known_error": "In our tests on 21 metals, its reflectance near 633 nm missed the measured one by 4 percentage points in the median, but by 19 to 28 in copper, TiN and AuAl₂, and in an earlier test by 38 in VN."}, "notes": ["The spectrum is that of independent particles, without local fields or spin–orbit coupling. The free electrons' damping isn't calculated, but taken as 0.1 eV. The transitions between bands are smeared by 0.1 eV, and their lifetimes, which would smooth peaks and dips, are left out.", "A reflectance is a flat surface's at normal incidence, and the colour is that of its mirror reflection in daylight. They and ε are means over polarisations. The film is free-standing and has that mean ε, and the sunlight is AM1.5G. The sphere is far smaller than the wavelength, and a value for a range is a mean over photon energy. The dip is the lowest clear local minimum from 390 to 750 nm, and its place is only rough.", "r²SCAN misplaces the f levels of La, so the transitions from or to them are unreliable.", "The lowest plasmon is taken as the first energy at which ε₁ rises through zero with an ε₂ under 2, or under 5 if that zero is sharp. The strongest peak of energy loss can lie far higher. Over 8 eV ε₁ often grazes zero, so the plasmon can be many eV wide, and another zero could have counted. Its energy hasn't been tested against measurement."], "values": {"unscreened_plasma_energy_of_free_electrons_eV": 3.72, "least_unscreened_plasma_energy_over_polarisations_eV": 2.47, "polarisation_of_plasmon_and_onset": "across c", "lowest_plasmon_eV": 11.69, "interband_onset_eV": null, "reflectance_percent": {"450 nm": 28, "550 nm": 25, "633 nm": 23, "650 nm": 23}, "permittivity_at_633_nm": {"ε1": 3.1, "ε2": 5.3}, "dip_in_reflectance": {"wavelength_nm": 630, "reflectance_percent": 23}, "interband_ε2": {"0.5 eV": 18, "0.75 eV": 6.7, "1 eV": 7.2, "1.25 eV": 6.9, "1.5 eV": 9.6, "2 eV": 5.2, "3 eV": 6.2, "5 eV": 5.9}, "colour_CIELAB": {"L*": 57, "a*": -1, "b*": -5, "C*": 5}, "sunlight_absorbed_by_an_opaque_piece_percent": 60, "daylight_through_a_10_nm_film_percent": 56, "width_of_hyperbolic_range_eV": 0.0, "absorption_of_a_small_sphere_in_water_um2_per_um3": {"400 to 700 nm": 15, "700 to 1350 nm": 16}, "mean_interband_ε2_from_800_to_2500_nm": 8.1}, "structure": {"cell": {"a": 3.912, "c": 22.439}, "sites": [["La", "2a", 0, 0, 0], ["La", "4e", 0, 0, 0.3862], ["Pd", "4d", 0, 0.5, 0.25], ["Si", "4e", 0, 0, 0.1871], ["N", "2b", 0, 0, 0.5], ["N", "4e", 0, 0, 0.1097]], "relaxed_in": "r²SCAN", "starting_structure": "a calculated one from the Open Quantum Materials Database"}, "ground_state": {"method": "r²SCAN", "program": "dft", "energy_above_hull_meV_per_atom": 4, "magnetic_order": "none"}, "notes_on_the_results": {"notes": ["The free electrons' plasma energy is 3.72 eV (4.2 across c and 2.5 along c). The plasmon is given for light polarised across c, where the crystal conducts best. That polarisation's ε₁ first rises through zero at 1.66 eV, but with an ε₂ of 4.4 that is too damped to count as a plasmon. With such a loss a zero counts only if its width is under a fifth of its energy, and this one's width is 1.59 eV. The lowest zero that is sharp, or has little loss, is the plasmon at 11.69 eV.", "Up to 8 eV, the mean ε₂ of the transitions between bands has local peaks of 11 at 1.6 eV and 7.6 at 6.1 eV. For light polarised across c, the ε₂ of the transitions between bands is already over 1 at 0.3 eV, the lowest energy that is looked at, so no onset is given. A clear window, in which it stays under 1 just above the plasmon, is looked for only where the plasmon lies under 5 eV.", "At 633 nm, by axis, ε is 2.5 + 3.1i across c and 4.1 + 9.9i along c. Depending on the polarisation, it reflects 16% across c and 36% along c, a contrast of 21 points by the unrounded values.", "Between 0.5 and 5 eV, a small sphere of it in water absorbs with its most prominent peak at 1.42 eV, where its cross-section for each volume is 21 μm² per μm³ and ε is −2.2 + 4.9i for the polarisation that absorbs most. By 5 eV that cross-section has risen further, to 38. The sphere's plasmon needs ε₁ near −3.5 and a small ε₂.", "From 0.76 eV to 1.74 eV, ε₁ is negative for one polarisation and positive for another, and that is the widest of several such stretches. But to count as hyperbolic it has to be larger in size than ε₂ in both, and no such range is 0.05 eV wide. Within that stretch it comes nearest at 1.16 eV, where ε is −6.0 + 7.2i across c and 8.9 + 10i along c."]}, "run_times": {"this_property": ["r²SCAN single point with independent-particle optics (10 atoms, 400 k-points, 100-point k-mesh for the optics, 146 bands, k·p interpolation between the k-points): 84 s on 4 vCPUs (AMD EPYC)."]}}